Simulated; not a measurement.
{"formula": "LiTl2AsI6", "space_group": "R3", "property": "Bader charges", "method": {"name": "r²SCAN+rVV10, with Bader's analysis of the density", "program": "our DFT code", "known_error": "In our tests on over 100 crystals, our DFT code's and VASP's mean charges of an element differed by 0.01 e in the median, and by about 0.3 e at most, in perchlorates, where our DFT code's match a calculation with all the electrons."}, "notes": ["A Bader charge is not an oxidation state: in a salt it's usually smaller, and in an alloy it also counts how the atoms share the space.", "Our own script averages the atoms' charges, and gives any maximum of the density on a bond between two like atoms of a non-metal or metalloid to those atoms.", "The values leave out spin–orbit coupling.", "The remaining notes are on the crystal's structure and ground state.", "Without spin–orbit coupling, the gap in r²SCAN+rVV10 of a halide of Tl or Pb is typically about 10% too narrow.", "With spin–orbit coupling a gap in r²SCAN+rVV10 is usually too narrow, so it needn't be nearer the real one than the gap without."], "caution": "The crystal's structure or ground state is in some doubt; see the notes after the results.", "values": {"mean_charges_e": {"Li": 0.91, "Tl": 0.65, "As": 0.68, "I": -0.48}, "mean_basin_volumes_Å3": {"Li": 4.2, "Tl": 34.3, "As": 18.1, "I": 45.5}}, "structure": {"cell": {"a": 8.131, "c": 19.055}, "sites": [["Li", "3a", 0, 0, 0], ["Tl", "3a", 0, 0, 0.2317], ["Tl", "3a", 0, 0, 0.7408], ["As", "3a", 0, 0, 0.5061], ["I", "9b", 0.0948, 0.3421, 0.0897], ["I", "9b", -0.093, 0.6528, 0.9269]], "relaxed_in": "r²SCAN+rVV10", "starting_structure": "a calculated one from the Alexandria database"}, "ground_state": {"method": "r²SCAN+rVV10", "program": "our DFT code", "energy_above_hull_meV_per_atom": 54, "magnetic_order": "none"}, "notes_on_the_results": {"notes": ["The remaining notes are on the crystal's structure and ground state.", "The crystal's relaxation moved far from the starting structure."]}, "run_times": {"this_property": ["Our DFT code, r²SCAN+rVV10 single point with Bader charges (10 atoms, 5×5×5 k-mesh): 22 s on 4 vCPUs (AMD EPYC)."]}}